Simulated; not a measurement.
{"formula": "Y2Mo3O12", "space_group": "P-42_1m", "property": "point defect", "of": {"defect": "F on O's site", "site": ["O", "8f", 0.0407, 0.8095, 0.0967]}, "method": {"name": "HSE06 supercell at one k-point, with the atoms held where r²SCAN left them after a search in PBEsol, and corrected for its size", "program": "VASP 6.6.1, with our DFT code for the band gap and the permittivities, and pydefect 0.10.1 for the correction"}, "notes": ["Only the nearest neighbours are listed, so longer bonds may be left out.", "In such a compound of Mo, HSE06's gap may be too wide as well as too narrow, and the levels' depths err with it.", "The remaining notes are on the crystal's structure and ground state.", "A real form can lie above another if it is made at high pressure or temperature. DFT can also misrank two forms, as r²SCAN puts rutile above anatase, and hcp Co above bcc.", "In a wide-gap oxide of Ti, V, Nb, Ta, Mo or W, the gap in r²SCAN is typically 0 to 15% below the measured edge of absorption, by our tests."], "caution": "Some of these results are doubtful; see the notes after them.", "structure": {"cell": {"a": 7.366, "c": 10.569}, "sites": [["Y", "4e", 0.1865, 0.6865, 0.2615], ["Mo", "2a", 0, 0, 0], ["Mo", "4e", 0.2069, 0.7069, 0.6444], ["O", "4e", 0.1946, 0.6946, 0.4789], ["O", "4e", 0.3734, 0.8734, 0.6904], ["O", "8f", 0.0045, 0.225, 0.704], ["O", "8f", 0.0407, 0.8095, 0.0967]], "relaxed_in": "r²SCAN", "starting_structure": "a calculated one from the Materials Project"}, "values": {"host_band_gap_eV": 5.02, "stable_charges": [1, 0], "transition_levels": [{"charges": "+1/0", "above_valence_band_eV": 4.12, "below_conduction_band_eV": 0.91}]}, "ground_state": {"method": "r²SCAN", "program": "our DFT code", "energy_above_hull_meV_per_atom": 8, "magnetic_order": "none"}, "notes_on_the_results": {"notes": ["Charges from +1 to −1 were calculated, in a supercell of 68 atoms whose images lie 10.4 Å apart. There, at one mean-value k-point, away from Γ, VASP relaxed twelve defect structures with PBEsol, and then, with r²SCAN, the best at each charge that the defect held. A relaxation stops, often at its first step in the second functional, once it is predicted to gain under 4 meV more in the first or 8 meV in the second, and that gain is counted. One that runs out of steps may have up to 50 meV left. The size correction (after Kumagai and Oba) uses a static permittivity of 8.0 to 8.3 by axis. Of three sites it is on the one that is lowest at a charge of +1, by 0.34 and 0.48 eV in PBEsol. Its other charges were started only there, and on another site its levels may differ. Of the four sites that O has, only three were calculated.", "VASP then ran HSE06 on two of the defect's structures and on the perfect cell, with the atoms held. Those are the states that were stable in r²SCAN or might become so, and the hybrid hasn't tested any other charge. The valence-band top is the perfect cell's highest level, moved by r²SCAN's step from its k-point to the true top, and the gap of 5.0 eV is HSE06's by our DFT code.", "As the Fermi level rises through the gap, the defect's charge goes from +1 to 0. (+1/0) lies 4.12 eV above the valence-band top and 0.91 eV below the conduction-band bottom. No negative state was found to be stable in the gap.", "Counting from the valence-band top, the study from r²SCAN's energies, in the same gap, has (+1/0) at 4.20 eV.", "At a charge of +1, it has 1 Mo at 1.90 Å and 1 Y at 2.40 Å, where O had 1 Mo at 1.76 Å and 1 Y at 2.24 Å. At a charge of 0, with one unpaired electron and 81% of the atoms' spin on one Mo, it has 1 Mo at 1.96 Å and 1 Y at 2.28 Å, where O had 1 Mo at 1.76 Å and 1 Y at 2.24 Å.", "At a charge of +1, HSE06 leaves a force of 0.8 eV/Å, net of any in the perfect cell, on an atom, so that state might gain up to some tenths of an eV by relaxing.", "The remaining notes are on the crystal's structure and ground state.", "The crystal lies 8 meV per atom above another structure of this formula, one built by analogy with a form of Sm₂Mo₃O₁₂, in space group C2/c."], "on_the_method": {"known_error": "Twenty donors' levels were 0.13 eV from measured ones on average, but the eight deeper than 0.1 eV were 0.3 off and the worst 1.2."}}, "run_times": {"this_property": ["Our DFT code, r²SCAN single point (34 atoms, 3×3×3 k-mesh): 24 s on 4 vCPUs (Intel Xeon).", "Our DFT code, HSE06 single point with band energies (34 atoms, 8 k-points, bands at 1 k-point): 2.3 min on 16 vCPUs (Intel Xeon).", "Our DFT code, r²SCAN single point with band energies (34 atoms, 32 k-points, bands at 4 k-points): 42 s on 4 vCPUs (Intel Xeon).", "Our DFT code, r²SCAN DFPT Γ-point phonons, permittivity and Born charges with their ground state (34 atoms, 3×3×3 k-mesh, further k-points of its own for the field's response): 1.7 min on 16 vCPUs (AMD EPYC).", "pydefect, finite-size charge corrections, 13 runs: 2 to 3 s each on 4 vCPUs, summing to 27 s.", "Its runs, timed or not, include those on the perfect crystal, and the semilocal search for the defect's structures."]}}